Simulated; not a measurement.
{"formula": "KBa4As3O", "space_group": "I4/mcm", "property": "electric field gradients and quadrupole couplings", "method": {"name": "r²SCAN+rVV10", "program": "dft", "known_error": "In our tests on 74 crystals, 83 quadrupole couplings of various elements lay typically 10% from the measured ones, and within 25% four times in five, though small ones can be far off."}, "notes": ["The gradients are for atoms at rest. Vzz is the tensor's principal value of largest size. A coupling is the size of eQVzz/h, for the isotope's tabulated quadrupole moment Q (Stone, IAEA, INDC(NDS)-0833, 2021). A site's number counts its element's sites in the structure's order.", "The remaining notes are on the crystal's structure and ground state.", "The gap in r²SCAN+rVV10 is typically 20 to 30% too narrow, by our tests."], "caution": "Some of these results are doubtful; see the notes after them.", "values": {"sites": {"K": {"Vzz_1e21_V_per_m2": 2.45, "asymmetry": 0.0, "isotope": "39K", "quadrupole_coupling_size_MHz": 3.58, "highest_NQR_line_MHz": 1.79}, "Ba": {"Vzz_1e21_V_per_m2": 7.61, "asymmetry": 1.0, "isotope": "137Ba", "quadrupole_coupling_size_MHz": 43.4, "highest_NQR_line_MHz": 25.1}, "As1": {"Vzz_1e21_V_per_m2": 4.81, "asymmetry": 0.0, "Vzz_axis": "along c", "isotope": "75As", "quadrupole_coupling_size_MHz": 36.2, "highest_NQR_line_MHz": 18.1}, "As2": {"Vzz_1e21_V_per_m2": 31.0, "asymmetry": 0.02, "Vzz_axis": "at right angles to c (towards a neighbouring As)", "isotope": "75As", "quadrupole_coupling_size_MHz": 233, "highest_NQR_line_MHz": 117}, "O": {"Vzz_1e21_V_per_m2": -0.43, "asymmetry": 0.0, "isotope": "17O", "quadrupole_coupling_size_MHz": 0.269, "highest_NQR_line_MHz": 0.081}}}, "structure": {"cell": {"a": 8.364, "c": 15.903}, "sites": [["K", "4c", 0, 0, 0], ["Ba", "16l", 0.1665, 0.6665, 0.1508], ["As", "4a", 0, 0, 0.25], ["As", "8h", 0.3935, 0.8935, 0], ["O", "4b", 0, 0.5, 0.25]], "relaxed_in": "r²SCAN+rVV10", "starting_structure": "a guess, made by putting other elements into another crystal's structure, and relaxing or resizing it with learned potentials"}, "ground_state": {"method": "r²SCAN+rVV10", "program": "dft", "energy_above_hull_meV_per_atom": 0, "magnetic_order": "none"}, "notes_on_the_results": {"notes": ["By Löwdin's projections, As1's p orbital along the axis of Vzz holds 1.37 electrons, and the two across it 1.36 each on average; As2's p orbital along the axis of Vzz holds 0.96 electrons, and the two across it 1.47 each on average. These counts move charge from anions to cations, so they compare only between sites with like neighbours, and to about 0.03 electron. In our tests such counts followed large changes of a gradient, but not always those of about 10%.", "Where the asymmetry is near 1, Vzz's sign and axis say little."]}, "run_times": {"this_property": ["r²SCAN+rVV10 single point with electric field gradients (18 atoms, 75 k-points): 47 s on 4 vCPUs (Intel Xeon).", "r²SCAN+rVV10 single point (18 atoms, 75 k-points): 49 s on 4 vCPUs (Intel Xeon).", "Together these used 6.4 vCPU-minutes."]}}